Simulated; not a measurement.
{"formula": "BeGa2Te4", "space_group": "I-4", "property": "effective masses", "method": {"name": "r²SCAN+rVV10 without spin–orbit coupling or phonons, as the bare bands' conductivity masses, averaged over each edge's carriers at 300 K", "program": "The DFT code and BoltzTraP2 26.3.1", "known_error": "In our tests against HSE06 with spin–orbit coupling, r²SCAN's mean masses were 8% off for the electrons of 12 semiconductors and 13% off for the holes of nine, which were mostly too light."}, "notes": ["A carrier's mass is the harmonic mean over directions.", "The distance to the next band is the least at one k-point, among the states within 0.1 eV of the edge.", "Spin–orbit coupling on its heavy atoms can change the masses markedly.", "Spin–orbit coupling splits a degenerate valence top, and can make the holes' density-of-states mass lighter.", "Coordinates of k are in the reciprocal axes of the conventional cell.", "The remaining notes are on the crystal's structure and ground state.", "Without spin–orbit coupling, a narrow gap in r²SCAN+rVV10 of a compound of Sb, Te, Hg or Tl can be too wide as well as too narrow.", "With spin–orbit coupling a gap in r²SCAN+rVV10 is usually too narrow, so it needn't be nearer the real one than the gap without."], "structure": {"cell": {"a": 5.818, "c": 11.711}, "sites": [["Be", "2a", 0, 0, 0], ["Ga", "2b", 0, 0, 0.5], ["Ga", "2c", 0, 0.5, 0.25], ["Te", "8g", 0.2196, 0.2551, 0.8719]], "relaxed_in": "r²SCAN+rVV10", "starting_structure": "a calculated one, made by putting other elements into a structure from the Materials Project or the Crystallography Open Database and relaxing it with the learned potential PET-OMat"}, "values": {"electron_mass_mₑ": 0.43, "electron_masses_by_direction_mₑ": {"in the ab plane": 0.32, "along c": 1.1}, "electron_density_of_states_mass_mₑ": 0.57, "effective_density_of_conduction_states_at_300_K_per_cm3": 1.1e+19, "conduction_bottom_at": "near k = (0, 0, 0.93)", "distance_to_the_next_conduction_band_eV": 0.09, "hole_mass_mₑ": 0.44, "hole_masses_by_direction_mₑ": {"in the ab plane": 0.4, "along c": 0.51}, "hole_density_of_states_mass_mₑ": 1.2, "effective_density_of_valence_states_at_300_K_per_cm3": 3.5e+19, "valence_top_at": "Γ", "distance_to_the_next_valence_band_eV": 0.0}, "ground_state": {"method": "r²SCAN+rVV10", "program": "dft", "energy_above_hull_meV_per_atom": 0, "magnetic_order": "none"}, "notes_on_the_results": {"notes": ["Two bands meet at the valence top, to within 5 meV."]}, "run_times": {"this_property": ["r²SCAN+rVV10 single point with band energies, 2 runs (7 atoms, 4×4×4 k-mesh): 8 s (bands at 1 k-point) and 23 s (bands at 39 k-points) on 4 vCPUs (Intel Xeon).", "r²SCAN+rVV10 single point with band energies, 5 runs (7 atoms, 4×4×4 k-mesh): from 10 s (bands at 210 k-points) to 21 s (bands at 320 k-points) on 16 vCPUs (Intel Xeon), summing to 80 s.", "BoltzTraP2, band interpolation and Boltzmann transport (7 atoms, 5 bands, 735 irreducible k-points): 19 s on 4 vCPUs (AMD EPYC).", "Together these used 25 vCPU-minutes."]}}